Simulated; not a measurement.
{"formula": "HfPt9Zn2", "space_group": "P4/mmm", "property": "Bader charges", "method": {"name": "r²SCAN, with Bader's analysis of the density", "program": "our DFT code", "known_error": "In our tests on over 100 crystals, our DFT code's and VASP's mean charges of an element differed by 0.01 e in the median, and by about 0.3 e at most, in perchlorates, where our DFT code's match a calculation with all the electrons."}, "notes": ["Sites are numbered by element in the order of the structure's list, and are given only where an element's atoms differ by 0.05 e or more.", "A Bader charge is not an oxidation state: in a salt it's usually smaller, and in an alloy it also counts how the atoms share the space.", "Our own script averages the atoms' charges, and gives any maximum of the density on a bond between two like atoms of a non-metal or metalloid to those atoms.", "Electrons between the atoms, as in an electride, count as an atom's unless the density has a maximum there.", "The values leave out spin–orbit coupling."], "structure": {"cell": {"a": 3.945, "c": 11.724}, "sites": [["Hf", "1a", 0, 0, 0], ["Pt", "1c", 0.5, 0.5, 0], ["Pt", "2e", 0, 0.5, 0.5], ["Pt", "2h", 0.5, 0.5, 0.3357], ["Pt", "4i", 0, 0.5, 0.1711], ["Zn", "2g", 0, 0, 0.3405]], "relaxed_in": "r²SCAN", "starting_structure": "a calculated one from the Alexandria database"}, "values": {"mean_charges_e": {"Hf": 2.0, "Pt": -0.4, "Zn": 0.78}, "charges_of_unlike_sites_e": {"Pt1": -0.63, "Pt2": -0.28, "Pt3": -0.27, "Pt4": -0.46}, "mean_basin_volumes_Å3": {"Hf": 11.1, "Pt": 16.8, "Zn": 9.9}}, "ground_state": {"method": "r²SCAN", "program": "our DFT code", "energy_above_hull_meV_per_atom": 7, "magnetic_order": "none"}, "run_times": {"this_property": ["Our DFT code, r²SCAN single point with Bader charges (12 atoms, 486 k-points): 39 s on 4 vCPUs (AMD EPYC)."]}}